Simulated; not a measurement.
{"formula": "K3Mo(PO4)2", "space_group": "P-3m1", "property": "orbital make-up of the electronic states", "method": {"name": "r²SCAN+U (U = 2.7 eV on Mo), with Löwdin's projections of the states", "program": "our DFT code", "known_error": "In our tests on eleven compounds of Cr to Ni, VASP's U, which acts on other orbitals than our DFT code's, gave the d states 1 to 9 points more of the valence edge, in one made the lowest empty state another band's, and moved the d states' centre up by up to 0.4 eV and the anion's p down by up to 0.6 in the five where those were compared, while another choice of orbitals often changes a share by 10 to 60% of itself."}, "notes": ["Our DFT code projects the states on free atoms' orbitals, made orthogonal by Löwdin's method, and our own script averages over energy, so counts and shares are approximate.", "A shell's centre is the mean energy of the middle 80% of its filled states, over all its element's atoms, and its marks are the means around their 10% and 90% points. Its count includes its share of the bonds, so a formally empty shell has one too.", "What a shell has below the lowest energy that is counted, as in the 2s bands of N, O and F, is left out, so its count can be short.", "Energies are from the valence-band top, and states are counted down to −12 eV, or −17 for K 3p. A shell may have gaps between its marks, so its centre is a mean and needn't be a level. Weight in a distant band can pull a mark far out, and the centre too.", "The U lowers the filled states of the shell that it acts on and raises the empty ones, so these figures depend on its size.", "The shares of the highest filled and the lowest empty state are means over any states that are degenerate with them. Those within 0.3 eV can differ, since a flatter band nearby can outweigh that state.", "The rest of the states lies in shells that aren't named, such as most elements' outer s, or in no orbital, as between the atoms. Most metals' empty p shells aren't projected on, so their neighbours' counts and shares take in part of that weight.", "The remaining notes are on the crystal's structure and ground state.", "The gap in r²SCAN+U may be too narrow, but a U on Mo or W can also open a gap in a crystal that is really a metal.", "r²SCAN+U can choose the wrong magnetic order, or give one to a crystal that really has none."], "caution": "The crystal's structure or ground state is in some doubt; see the notes after the results.", "structure": {"cell": {"a": 5.499, "c": 7.501}, "sites": [["K", "1a", 0, 0, 0], ["K", "2d", "1/3", "2/3", 0.2779], ["Mo", "1b", 0, 0, 0.5], ["P", "2d", "1/3", "2/3", 0.7372], ["O", "2d", "1/3", "2/3", 0.9374], ["O", "6i", 0.1803, 0.8197, 0.6659]], "relaxed_in": "r²SCAN+U (U = 2.7 eV on Mo)", "starting_structure": "a calculated one from the Alexandria database"}, "values": {"filled_shells": {"K 3p": {"electrons_per_atom": 6.0, "centre_eV": -12.64, "lower_mark_eV": -12.9, "upper_mark_eV": -12.5}, "Mo 4d": {"electrons_per_atom": 4.0, "centre_eV": -3.04, "lower_mark_eV": -7.3, "upper_mark_eV": -0.3}, "P 3p": {"electrons_per_atom": 1.1, "centre_eV": -6.01, "lower_mark_eV": -7.3, "upper_mark_eV": -3.0}, "O 2p": {"electrons_per_atom": 5.1, "centre_eV": -3.79, "lower_mark_eV": -7.4, "upper_mark_eV": -1.4}}, "shares_within_0.3_eV_of_the_valence_band_top_percent": {"O 2p": 51, "Mo 4d": 47, "the rest": 2}, "shares_within_0.3_eV_of_the_conduction_band_bottom_percent": {"Mo 4d": 81, "O 2p": 8, "P 3p": 3, "the rest": 8}, "shares_of_the_highest_filled_state_percent": {"O 2p": 52, "Mo 4d": 46, "the rest": 2}, "shares_of_the_lowest_empty_state_percent": {"Mo 4d": 86, "O 2p": 5, "P 3p": 4, "the rest": 5}}, "ground_state": {"method": "r²SCAN+U", "program": "our DFT code", "energy_above_hull_meV_per_atom": 0, "magnetic_order": "antiferromagnetic"}, "notes_on_the_results": {"notes": ["The highest energy at which K 3p holds most of the states is −12.44 eV, and the next band begins 2.75 eV above that.", "The remaining notes are on the crystal's structure and ground state.", "A non-collinear magnetic order, of which none was calculated, is likely to be lower."]}, "run_times": {"this_property": ["Our DFT code, r²SCAN+U single point with density of states (28 atoms, 6×6×6 k-mesh, 12×12×12 k-mesh for the density of states, spin-polarised): 4.9 min on 16 vCPUs (Intel Xeon)."]}}